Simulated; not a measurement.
{"formula": "K2Mn2C12O12·2H2O", "space_group": "P2_1/c", "property": "band gap", "method": {"name": "HSE06, without phonons or spin–orbit coupling", "program": "dft", "known_error": "In our tests on eight chalcogenides of divalent manganese, HSE06 missed the measured gap by 0.3 eV on average, and was about 1 eV too narrow in the one oxide."}, "notes": ["Excitations within a partly filled d shell can absorb light far below this gap.", "Coordinates of k are in the reciprocal axes of the conventional cell.", "The remaining notes are on the crystal's structure and ground state.", "r²SCAN+rVV10 can choose the wrong magnetic order, or give one to a crystal that really has none."], "structure": {"cell": {"a": 8.354, "b": 10.812, "c": 9.303, "beta": 118.49}, "sites": [["K", "4e", 0.1153, 0.1746, 0.1238], ["Mn", "4e", 0.4161, 0.5967, 0.6825], ["H", "4e", 0.3724, 0.1132, 0.4796], ["H", "4e", 0.4154, 0.2522, 0.524], ["C", "4e", 0.0529, 0.5618, 0.9], ["C", "4e", 0.1162, 0.6167, 0.7872], ["C", "4e", 0.1212, 0.0108, 0.6685], ["C", "4e", 0.173, 0.5536, 0.0674], ["C", "4e", 0.2441, 0.0314, 0.8487], ["C", "4e", 0.3443, 0.6286, 0.1325], ["O", "4e", 0.0355, 0.7067, 0.7002], ["O", "4e", 0.2051, 0.522, 0.4479], ["O", "4e", 0.2473, 0.5557, 0.7873], ["O", "4e", 0.3242, 0.7346, 0.0702], ["O", "4e", 0.3733, 0.1074, 0.8873], ["O", "4e", 0.3879, 0.1744, 0.5615], ["O", "4e", 0.4938, 0.587, 0.2417]], "relaxed_in": "r²SCAN+rVV10", "starting_structure": "a measured one from the Crystallography Open Database"}, "values": {"band_gap_eV": 3.28, "gap_type": "indirect, but nearly direct", "valence_top_at": "Γ", "conduction_bottom_at": "zone-boundary point k = (0.5, 0.5, 0)", "least_direct_gap_eV": 3.29, "least_direct_gap_at": "Γ"}, "ground_state": {"method": "r²SCAN+rVV10", "program": "dft", "energy_above_hull_meV_per_atom": 127, "band_gap_eV": 1.73, "magnetic_order": "antiferromagnetic"}, "run_times": {"this_property": ["HSE06 single point with band energies (68 atoms, 12 k-points, bands at 7 k-points, spin-polarised): 4.8 min on 32 vCPUs (Intel Xeon)."]}}